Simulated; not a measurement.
{"formula": "La2CePt3Sn3", "space_group": "Amm2", "property": "electric field gradients and quadrupole couplings", "method": {"name": "r²SCAN", "program": "dft", "known_error": "In our tests on 74 crystals, none a known magnet or with a U, 83 quadrupole couplings lay typically 10% from the measured ones, but small ones can be far off, and in four salts with nearly degenerate d orbitals Fe's Mössbauer splittings were mostly 1.6 to 3 times too large."}, "notes": ["Spin–orbit coupling is left out, which can move the gradients at and beside Ce, Pt and Sn. In our tests it moved some heavy elements' by next to nothing, and Bi's in Bi₂Se₃ by over half.", "The gradients are those of the magnetic state, whose order, uneven filling of the orbitals or slight distortion can give a site a gradient or an asymmetry that the structure's symmetry forbids.", "The remaining notes are on the crystal's structure and ground state.", "r²SCAN leaves the 4f electron of trivalent Ce at the Fermi level, which can make an insulator a metal. A partly filled 4f shell has several states in r²SCAN, and a calculation can end in one that is up to 0.1 eV per atom above the lowest.", "r²SCAN can give a metal moments that are too large, or that the real one lacks, and can choose the wrong order."], "caution": "Some of these results are doubtful; see the notes after them.", "structure": {"cell": {"a": 4.184, "b": 13.285, "c": 7.676}, "sites": [["La", "4d", 0, 0.2074, 0], ["Ce", "2a", 0, 0, 0.3762], ["Pt", "2a", 0, 0, 0.7928], ["Pt", "4e", 0.5, 0.1645, 0.2941], ["Sn", "2b", 0.5, 0, 0.0422], ["Sn", "4e", 0.5, 0.1232, 0.6677]], "relaxed_in": "r²SCAN", "starting_structure": "a calculated one from the Open Quantum Materials Database"}, "values": {"sites": null}, "ground_state": {"method": "r²SCAN", "program": "dft", "energy_above_hull_meV_per_atom": 6, "magnetic_order": "ferromagnetic", "kind_of_order_is_decided_in_this_method": false}, "notes_on_the_results": {"notes": ["The gradients are for atoms at rest. Vzz is the tensor's principal value of largest size, in 10²¹ V/m², and η its asymmetry. A site's number counts its element's sites in the structure's order. None is given as a value, since a gradient at Pt didn't settle.", "The gradient at Pt1 didn't settle, since its Vzz of about +2.09 changes by 1.10 on a coarser mesh of k-points.", "At Pt2, Vzz = +38.0 along a and η = 0.07.", "By Löwdin's projections, Pt2's d orbitals hold 9.01 electrons, and dxy + dx²−y² − (dxz + dyz)/2 − dz² is +0.02, with z along the axis of Vzz. These counts move charge from anions to cations, so they compare only between sites with like neighbours, and to about 0.03 electron. A positive imbalance makes Vzz more positive, but uneven p orbitals, which aren't counted, often outweigh it.", "Vzz at other sites: La −4.12, Ce −5.57, Sn1 +8.20, Sn2 +8.33. Vzz at Ce is unsure, since the f shell may be partly filled, and this calculation can't be relied on for which of its orbitals are filled.", "At another element's site that isn't called unsure, a coarser mesh of k-points may change the gradient by up to a quarter, or by 0.04 × 10²¹ V/m² where it is small.", "The remaining notes are on the crystal's structure and ground state.", "The magnetic order is undecided, since the lowest states are too close to rank with confidence."]}, "run_times": {"this_property": ["r²SCAN single point with electric field gradients, 2 runs (9 atoms, spin-polarised, 800 eV cutoff): 11 min (960 k-points) and 18 min (1,920 k-points) on 16 vCPUs (Intel Xeon).", "r²SCAN single point (9 atoms, 576 k-points, spin-polarised): 2.9 min on 16 vCPUs (Intel Xeon).", "Together these used 8.4 vCPU-hours."]}}